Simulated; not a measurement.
{"formula": "SrIrSn", "space_group": "C2/m", "property": "Bader charges", "method": {"name": "r²SCAN, with Bader's analysis of the density", "program": "our DFT code", "known_error": "In our tests on over 100 crystals, our DFT code's and VASP's mean charges of an element differed by 0.01 e in the median, and by about 0.3 e at most, in perchlorates, where our DFT code's match a calculation with all the electrons."}, "notes": ["A Bader charge is not an oxidation state: in a salt it's usually smaller, and in an alloy it also counts how the atoms share the space.", "Our own script averages the atoms' charges, and gives any maximum of the density on a bond between two like atoms of a non-metal or metalloid to those atoms.", "Electrons between the atoms, as in an electride, count as an atom's unless the density has a maximum there.", "The values leave out spin–orbit coupling."], "structure": {"cell": {"a": 12.333, "b": 4.546, "c": 5.759, "beta": 100.92}, "sites": [["Sr", "4i", 0.1222, 0, 0.3323], ["Ir", "4i", 0.2059, 0, 0.8889], ["Sn", "4i", 0.405, 0, 0.174]], "relaxed_in": "r²SCAN", "starting_structure": "a calculated one from the Alexandria database"}, "values": {"mean_charges_e": {"Sr": 1.39, "Ir": -1.23, "Sn": -0.17}, "mean_basin_volumes_Å3": {"Sr": 20.2, "Ir": 28.1, "Sn": 30.9}}, "ground_state": {"method": "r²SCAN", "program": "our DFT code", "energy_above_hull_meV_per_atom": 40, "magnetic_order": "none"}, "run_times": {"this_property": ["Our DFT code, r²SCAN single point with Bader charges (6 atoms, 576 k-points): 28 s on 4 vCPUs (AMD EPYC)."]}}